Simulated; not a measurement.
{"step": "SiH4* + I* → SiH3* + HI*", "face": "Mo₃Si(110)", "about": "Part of a network of reactions for the thermal atomic layer deposition of Mo3Si on itself. The slab was cut from the crystal at rev-vdW-DF2's lattice (a = 4.891 Å), and is 6.7 Å thick, with its lowest 44% of atoms held and Si outermost. In rev-vdW-DF2 it had the lowest surface energy of 15 endings of 5 low-index faces that aren't polar, each in its smallest cell, at chemical potentials midway between those of the film's equilibria with its two neighbouring solids. In rev-vdW-DF2's tests of this slab with Cl, CO and an adatom, a finer k-mesh than the energies' moved an energy of adsorption by up to 0.008 eV (0.5%), a wider cell (where the site was the same) by 0.005 eV (0.3%), and more held layers by 0.05 eV (3.1%), where the percentages are of those energies' mean size.", "method": "Plane-wave PAW DFT in our DFT code. rev-vdW-DF2 made the structures and vibrations, from starts that learned potentials proposed, and r²SCAN+rVV10, optB88-vdW and RPBE are single points on those structures. optB88-vdW is close kin to rev-vdW-DF2, so their agreement shows little, and RPBE has no dispersion, so it binds large fragments too weakly. A star marks what is adsorbed. Each fragment is alone in its cell on a clean face, where a film that grows is crowded and rough. Energies are electronic, with no zero-point energy unless they say so. The slab is Mo48Si24, with its lowest 32 atoms held, in a cell of 1.35 nm² by 27.5 Å, with a dipole correction. Its k-mesh is 2×2 shifted for structures and 3×3 shifted for energies, which are extrapolated from a Gaussian smearing of 0.2 eV. Each energy had a search for lower electronic states. rev-vdW-DF2's also tested for a magnet, and the other methods have spin only where it found one. Wavenumbers are with the slab held still, so by the reduced mass the stretch of a bond to one of its atoms is too low, by up to about half where that atom is much the lighter. Reactants and products are each at their lowest found, and apart, from runs that aren't among those timed here. For a metal complex that any cycle doses, a whole silane, H2, O2, O3 and N2O, that is only among the forms in which it lands from the gas. Atoms count as bonded within 1.22 times the sum of their covalent radii plus 0.1 Å, and hollows of different stacking aren't told apart.", "search": "The learned potential PET-MAD began 36 scans and 80 guesses with the bonds half made, and refined the lowest, which it also tried at 24 other places. Another learned potential climbed from 32 copies of the lowest tops. DFT tried 4 of the lowest paths, and a lower one may exist. Moves between sites and conformers are taken to be faster than the step. One calculator jumped between all these structures, which is the likely cause of any warning on its trajectory's energy.", "known_errors": ["Against 15 barriers of small molecules on Ru, Rh, Ir and NiAl, derived from measurements (three are those of functionals that match molecular beams, one of them RPBE), the mean absolute error was 0.41 eV (46% of the mean size) in rev-vdW-DF2, 0.50 (55%) in r²SCAN+rVV10, 0.35 (39%) in optB88-vdW and 0.16 (18%) in RPBE. On average rev-vdW-DF2 put the 7 from the gas 0.56 eV (77%) too low, the 5 splittings on the surface 0.29 eV (31%) too low and the 3 recombinations 0.28 eV (22%) too high. In rev-vdW-DF2, 29 differences between them of over 0.2 eV (0.87 on average) were 58% off, and 86% had the right sign. So rev-vdW-DF2 missed our pass mark (0.2 eV and 25%, with differences under 50% off and 85% right in sign). RPBE met it. Trends between faces are barely tested. No measured case had a halogen, a precursor or a large ligand, or was on Mo or a silicide.", "A random 162 steps were searched again on PET-MAD alone, about three times as hard and from another seed. In rev-vdW-DF2 its top was over 0.1 eV lower (about 14% of a typical barrier) in 24, and that much higher in 11. Only 10 of the lower ones were converged saddles that lead to the products, and those were at most 0.5 eV lower.", "As a test of the program alone, VASP made r²SCAN+rVV10 single points on the same structures for 1099 steps of smaller fragments without spin. Its barriers differed from our DFT code's by a mean 0.004 eV (0.6% of their mean size), and by at most 0.03."], "outcome": "The top is a saddle that was converged on DFT's forces, with a negative curvature along its mode. DFT relaxations from its two sides gave the structures before and after it. Those could stop at 0.05 eV/Å, so either may be a shelf and no true minimum.", "top_above_the_reactants_eV": {"rev-vdW-DF2": 1.64, "r²SCAN+rVV10": 1.71, "optB88-vdW": 1.59, "RPBE": 1.64, "range": "0.12 eV, 7% of their mean size (0.12 eV without RPBE)"}, "reaction_energy_eV": {"rev-vdW-DF2": 1.11, "r²SCAN+rVV10": 1.11, "optB88-vdW": 1.19, "RPBE": 1.12, "range": "0.08 eV, 7% of their mean size (0.08 eV without RPBE)", "signs": "agree"}, "rates": {"about": "By transition-state theory, at kT/h over the highest in free energy of the top and the two sides, with no tunnelling, diffusion or count of equivalent paths. Where two fragments meet, a constant is per site, and is to be multiplied by both coverages. The adsorbate's atoms vibrate harmonically on a rigid slab, with imaginary modes and those under 50 cm⁻¹ raised to that, which understates the entropy of what is loosely bound.", "°C": [200, 300, 400], "forward": {"rev-vdW-DF2_zero_point_change_to_the_top_eV": -0.06, "rev-vdW-DF2_prefactor_over_the_top_at_300_°C_per_s": "6.9e+13", "log10_rate_constant_per_s": {"rev-vdW-DF2": [-3.1, 0.0, 2.1], "r²SCAN+rVV10": [-3.9, -0.7, 1.6], "optB88-vdW": [-2.5, 0.4, 2.5], "RPBE": [-3.1, -0.1, 2.1], "range": [1.4, 1.1, 0.9], "range_without_RPBE": [1.4, 1.1, 0.9]}}, "backward": {"rev-vdW-DF2_zero_point_change_to_the_top_eV": 0.01, "rev-vdW-DF2_prefactor_over_the_top_at_300_°C_per_s": "1.5e+13", "log10_rate_constant_per_s": {"rev-vdW-DF2": [7.4, 8.4, 9.2], "r²SCAN+rVV10": [6.6, 7.8, 8.6], "optB88-vdW": [8.8, 9.6, 10.2], "RPBE": [7.5, 8.5, 9.2], "range": [2.2, 1.8, 1.6], "range_without_RPBE": [2.2, 1.8, 1.6]}}}, "in_rev-vdW-DF2": {"apart": {"SiH4*": "Si to 2 Mo and 2 Si; H to 1 Mo (×2)", "I*": "I to 1 Mo and 1 Si", "HI*": "I to 1 Mo", "SiH3*": "Si to 2 Mo and 2 Si; H to 1 Mo (×2)"}, "along_the_path": {"before": {"eV_against_the_top_on_the_structures_mesh": -0.9, "parting_Si1–H3_Å": 1.64, "forming_H3–I6_Å": 3.29, "bonded": "Si to 1 Mo and 1 Si; H to 1 Mo; H to 1 Si; I to 1 Mo and 1 Si"}, "top": {"eV_against_the_top_on_the_structures_mesh": 0.0, "parting_Si1–H3_Å": 4.4, "forming_H3–I6_Å": 1.64, "bonded": "Si to 1 Mo and 1 Si; H to 1 Mo; I to 1 Mo"}, "after": {"eV_against_the_top_on_the_structures_mesh": -0.14, "parting_Si1–H3_Å": 5.29, "forming_H3–I6_Å": 1.66, "bonded": "Si to 1 Mo and 1 Si; H to 1 Mo; I to 1 Mo"}}, "at_the_top": {"bonds_to_the_slab_Å": {"Si1–Si(s)": [2.29], "Si1–Mo(s)": [2.78], "H2–Mo(s)": [1.92], "I6–Mo(s)": [3.13]}, "own_bonds_Å": {"Si1–H2": 1.6, "Si1–H4": 1.49, "Si1–H5": 1.5, "H3–I6": 1.64}, "bader_charge_e": -0.13, "bader_charges_e": {"Si1": 1.69, "H2": -0.61, "H3": -0.05, "H4": -0.64, "H5": -0.64, "I6": 0.12}, "work_function_eV": {"clean": 4.7, "with_it": 4.25}, "d_band_centre_of_the_bonded_atoms_when_clean_eV": -0.28, "largest_move_of_a_slab_atom_Å": 0.11, "wavenumbers_cm-1": "141i 22 50 52 81 159 307 311 353 472 577 726 888 1285 1525 2116 2127 2143", "structure_Å": "Si1 0.00 0.00 1.90; H2 1.45 -0.43 1.37; H3 -2.54 3.28 3.35; H4 0.36 1.06 2.89; H5 -0.44 -1.25 2.59; I6 -3.28 2.09 2.50; Mo(s) 1.33 -0.21 -0.53; Si(s) -1.15 0.66 0.03; Mo(s) -2.69 2.68 -0.52"}}, "run_times": ["a search for a fragment's poses with the learned potential PET-MAD (77 atoms): 244 s on 16 vCPUs (AMD EPYC).", "a search for a step's saddles with the learned potential PET-MAD (78 atoms): 4,932 s on 16 vCPUs (AMD EPYC).", "rev-vdW-DF2 search for a saddle and its ends in our DFT code, with the learned potential PET-MAD choosing the steps, 2 runs (78 atoms): 963 to 2,934 s each on 16 vCPUs (AMD EPYC).", "rev-vdW-DF2 relaxation of a slab in our DFT code (72 atoms): 31 s on 16 vCPUs (AMD EPYC).", "rev-vdW-DF2 single point on a slab in our DFT code, with a search for lower electronic states, 3 runs (72 to 78 atoms): 31 to 504 s each on 16 vCPUs (AMD EPYC).", "r²SCAN+rVV10 single point on a slab in our DFT code, with a search for lower electronic states, 2 runs (72 to 78 atoms): 218 to 283 s each on 16 vCPUs (AMD EPYC).", "optB88-vdW single point on a slab in our DFT code, with a search for lower electronic states, 2 runs (72 to 78 atoms): 76 to 85 s each on 16 vCPUs (AMD EPYC).", "RPBE single point on a slab in our DFT code, with a search for lower electronic states, 2 runs (72 to 78 atoms): 57 to 62 s each on 16 vCPUs (AMD EPYC).", "searches for saddles and their ends with a learned potential, and not DFT (78 atoms): 21 s on one shared H100.", "rev-vdW-DF2 force constants of an adsorbate by finite differences in our DFT code (78 atoms): 818 s on 16 vCPUs (AMD EPYC)."]}